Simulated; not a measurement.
{"property": "capture of carriers at a defect's level", "host": "crystalline InGaZnO₄, with Ga and Zn ordered in rows", "formula": "InGaZnO4", "space_group": "P2/m", "defect": "a vacancy of Ga", "symbol": "v_Ga", "level": "(-1/-2)", "method": "Every value is calculated by DFT, and not measured, in our plane-wave PAW DFT code. Each is under its method's name: the screened hybrid HSE06; DD-r²SCAN, which is r²SCAN with a share of 1/ε∞ = 0.247 of unscreened exact exchange; the middle-range hybrid HISS; or plain r²SCAN, whose gap is too narrow. The cell has 168 sites, on r²SCAN's lattice, with one mean-value k-point and smooth cutoffs centred on 510 eV (HSE06 and HISS) and 540 eV (DD-r²SCAN and r²SCAN). Each charge's start came from a search of many sites, shapes and spins in r²SCAN and HSE06, on an earlier build. HSE06 relaxed those starts. To find two states that a downhill path joins, one charge's structure is then given the other charge and relaxed. Each method relaxed both states at those spins, and followed each along the line through the minima, with closed shells kept unpolarised. Lower electronic states were searched for at both minima's structures, and not at the other points. The points take a looser SCF tolerance than the default, which moved a test's energy by under 0.2 meV. Where the carrier leaves its orbital on the defect, the difference of the two curves is extended as a straight line. Levels have Kumagai and Oba's correction (Phys. Rev. B 89, 195205), and count from that method's own band edges. The ions beyond the cell are added, as a second vibration that a point charge displaces, to the relaxation energies, Huang–Rhys factors, light, barriers and cross-sections. Cross-sections follow Alkauskas, Yan and Van de Walle (Phys. Rev. B 90, 075202), on each method's anharmonic curves. All take HSE06's electron–phonon coupling with the bands within 26 meV of the edge, uncorrected for the cell's charge, and a point charge's Sommerfeld factor at HSE06's harmonic mean mass. That analysis is by our own code. There is no spin–orbit coupling, dispersion term, vibrational entropy or narrowing of the gap by vibrations.", "lab_check": {"result": "This kind missed most of the marks that were set before it was compared with measurements. Only its levels passed. The figures are HSE06's, mostly for Si, Ge and GaN, and no gate oxide or silicon nitride was checked.", "levels": "Passed in HSE06 and DD-r²SCAN, and missed in the other two. 55 of 57 were found, and missed by 0.13 eV on average (10% of the gap), and by up to 0.67. DD-r²SCAN's missed by 0.13, HISS's by 0.18 and r²SCAN's by 0.28. Differences within a host missed by 0.14 eV, which is 90% of their mean size, though those over 0.2 eV had the right sign in 93% of pairs. The only three in oxides (Ga₂O₃ and ZnO) were all about 0.4 eV too shallow (34 to 71% of their depth). HSE06's gaps of GaN and AlN are 8% too narrow, and the other hybrids' 5 to 16% too wide. Oxides' gaps may be further off.", "relaxation_energies": "Missed. 20 were too large by 0.17 eV on average (53% of the measured mean), as an offset and not a factor, and the other hybrids' were larger still. In GaN about 0.07 eV of that comes from how the measured ones are defined. Changes within a host were good to 28%, and those over 0.1 eV had the right sign in 96% of pairs. Ten phonon energies were 37% too low, largely as they leave out the ions beyond the cell.", "light": "Missed. All 16 energies were too low, by 0.45 eV on average (17%; DD-r²SCAN's missed by 12% and HISS's by 11%) and by up to 1.3 in ZnO, though changes over 0.2 eV within a host all had the right sign. Ten widths in GaN were within 11% on average, but their order was unreliable.", "cross_sections": "Missed badly. 30 of 44 got a value. The 16 that release under three times their relaxation energy were off by a median factor of 10, and by up to 10⁵. The other 14 were off by a median factor of about 6,000, and by up to 10¹⁰ or more, nearly all too low, as were all 7 at attractive centres.", "barriers": "Missed. The cross-sections' own had a value for only 11, which missed by 0.02 eV on average, or as much as their size. Of the 16 classical barriers on the curves, 8 were under 0.1 eV, and the rest were 0.12 to 2.3 eV. So a high barrier or a small cross-section here doesn't show that the real capture is slow."}, "known_error": "A random sample, of 69 levels of 25 defects, was repeated in HSE06 in a cell about twice as large, at one k-point. In gaps over 2 eV the levels moved by 0.3% of the gap on average, the relaxation energies by 1.5% of their mean and the barriers by 5% of theirs. In narrower gaps those were 1.3%, 7% and 27%, the last mostly in a few cases. Cross-sections typically moved under twofold, but at worst by over 10⁵ (in Ge). By the later, fuller set of those repeats, about one in nine distances between the minima, and one in seven Huang–Rhys factors, moved by 10% or more. Searching 26 crossings in all coordinates changed their barriers by about 20% of their mean, and lowered 5 by over 0.1 eV. In a small cell, VASP's HSE06 repeated 172 sums of the two relaxation energies to 0.3% of their mean in the wider gaps, and to 0.5% in the narrower. In one more it ended in another electronic state, and was 55% higher. A barrier that rests on an extended curve is rough. Searching 61 defects again, with three times the random moves, found a lower state at 7 of their 183 stable charges (4%).", "definitions": "Q is the mass-weighted distance along the straight line from the higher charge's minimum (x = 0) to the lower's (x = 1). A charge's relaxation energy is its energy at the other's structure above its own minimum. Its phonon energy is from the cell's curvature along Q about that minimum, and its Huang–Rhys factor counts the phonons in its relaxation. A barrier on the curves is the least classical energy at which the two states meet, with the carrier at its band's edge. Tunnelling or a crossing off the line can make a real activation energy far lower, and a repulsive centre's field adds to it. Marcus's is (released − λ)²/4λ, for the mean relaxation energy λ, where the two are within twofold. A capture is inverted if it releases more than the final charge's relaxation energy. Light's energies are vertical ones, between the level and that band's edge. They're given where they lie in the gap and both charges keep the carrier on the defect, and don't show that it glows. A width is at half height, for a Gaussian. It takes one vibration along the line for all those in the cell, and so is narrower than they would give wherever soft and stiff ones both take part. A cross-section is for direct capture by many phonons alone, into one final structure, and is the coefficient over √(3kT/m), with the density-of-states mass. It leaves out capture through excited or hydrogen-like states, other vibrations, Auger capture and light, so a real one can be far larger. The carrier is taken to be in its band, though many oxides trap holes by themselves. A host's atom between the sites, with an empty site beside it, has sometimes just swung aside by about 1 Å, with its bonds whole. A small v is a vacancy.", "notes_with_values_in_HSE06_unless_they_name_another_method": ["Some of these results are doubtful; see the notes after them."], "band_gap_eV": {"HSE06": 3.02, "DD-r²SCAN": 4.08, "HISS": 4.04, "r²SCAN": 1.79}, "level_above_valence_band_eV": {"HSE06": 0.15, "DD-r²SCAN": 0.17, "HISS": -0.32, "r²SCAN": 0.41}, "distance_between_the_minima_u½Å": {"HSE06": 3.19, "DD-r²SCAN": 3.37, "HISS": 3.79, "r²SCAN": 0.8}, "longest_move_of_an_atom_Å": {"HSE06": 0.19, "DD-r²SCAN": 0.18, "HISS": 0.2, "r²SCAN": 0.04}, "part_of_each_relaxation_energy_from_ions_beyond_the_cell_eV": 0.26, "states": [{"charge": -1, "net_spin_μB": 0, "structure_in_HSE06": "A 5-fold site of Ga is empty.", "relaxation_energy_eV": {"HSE06": 0.71, "DD-r²SCAN": 0.78, "HISS": 0.78, "r²SCAN": 0.31}, "phonon_energy_meV": {"HSE06": 23, "DD-r²SCAN": 24, "HISS": 26, "r²SCAN": 25}, "Huang_Rhys_factor": {"HSE06": 23.0, "DD-r²SCAN": 25.0, "HISS": 23.0, "r²SCAN": 5.6}}, {"charge": -2, "net_spin_μB": 1, "structure_in_HSE06": "A 5-fold site of Ga is empty.", "relaxation_energy_eV": {"HSE06": 0.74, "DD-r²SCAN": 0.86, "HISS": 0.97, "r²SCAN": 0.32}, "phonon_energy_meV": {"HSE06": 27, "DD-r²SCAN": 28, "HISS": 29, "r²SCAN": 28}, "Huang_Rhys_factor": {"HSE06": 21.0, "DD-r²SCAN": 25.0, "HISS": 28.0, "r²SCAN": 5.9}}], "electron_capture": {"reaction": "v_Ga(-1) + e⁻ → v_Ga(-2)", "centre": "repulsive", "energy_released_eV": {"HSE06": 2.87, "DD-r²SCAN": 3.91, "HISS": 4.36, "r²SCAN": 1.38}, "barrier_on_the_curves_eV": {"HSE06": "not found, as the level stops moving", "DD-r²SCAN": "not found, as the level stops moving", "HISS": "not found, as the level stops moving"}, "Marcus's_barrier_eV": {"HSE06": 1.58, "DD-r²SCAN": "over 2.5", "HISS": "over 2.5", "r²SCAN": 0.9}, "emitted_light_eV": {"HSE06": 2.13, "DD-r²SCAN": 3.05, "HISS": 3.39, "r²SCAN": 1.06}, "its_width_at_0_K_eV": {"r²SCAN": 0.33}, "absorbed_light_that_frees_the_carrier_eV": {"r²SCAN": 1.69}, "no_cross_section": "No usable electron–phonon coupling was obtained."}, "hole_capture": {"reaction": "v_Ga(-2) + h⁺ → v_Ga(-1)", "centre": "attractive", "energy_released_eV": {"HSE06": 0.15, "DD-r²SCAN": 0.17, "HISS": -0.32, "r²SCAN": 0.41}, "barrier_rests_on_an_extended_curve_in": "r²SCAN", "barrier_on_the_curves_eV": {"r²SCAN": 0.01}, "Marcus's_barrier_eV": {"HSE06": 0.11, "DD-r²SCAN": 0.13, "HISS": 0.41, "r²SCAN": 0.01}, "emitted_light_eV": {"r²SCAN": 0.11}, "absorbed_light_that_frees_the_carrier_eV": {"HSE06": 0.89, "DD-r²SCAN": 1.04, "HISS": 0.65, "r²SCAN": 0.74}, "no_cross_section": "No usable electron–phonon coupling was obtained."}, "agreement_between_methods": {"the_level_lies": {"in the gap's lower half": "HSE06, DD-r²SCAN and r²SCAN", "outside the gap": "HISS"}, "the_electron's_capture_is": {"inverted": "HSE06, DD-r²SCAN, HISS and r²SCAN"}, "the_hole's_capture_is": {"not inverted": "HSE06, DD-r²SCAN and HISS", "inverted": "r²SCAN"}, "range_of_λ_among_the_hybrids_as_percent_of_its_mean": 18}, "atoms_in_HSE06": {"orbital_that_takes_the_carrier": "By Löwdin's projections at x = 0.5 and one k-point, which can make like atoms differ, it has 20% on O2 (mostly p), 9% on O3 (mostly p), 9% on O4 (mostly p), 6% on O5 (mostly p) and 6% on O1 (mostly p), and 7% on the half of the atoms that is furthest from the defect.", "bonds_and_near_distances_that_change_most_Å_from_-1_to_-2": ["Ga1–O2 1.904 → 2.152", "O5–O1 4.558 → 4.745", "O5–O3 2.980 → 3.155", "O5–O4 2.978 → 3.145", "Zn2–O9 2.011 → 2.116", "Zn1–O8 2.011 → 2.113", "Ga1–O7 2.012 → 1.926", "Zn4–O2 1.892 → 1.974", "O2–Zn3 1.892 → 1.971"], "shortest_distances_between_a_vacancy's_neighbours_Å": ["O–O 2.86 → 2.98 (2.61 in the perfect crystal)", "O–O 2.98 → 3.14 (2.72 in the perfect crystal)", "O–O 2.98 → 3.15 (2.72 in the perfect crystal)", "O–O 3.34 → 3.21 (2.91 in the perfect crystal)", "O–O 3.32 → 3.29 (2.85 in the perfect crystal)", "O–O 3.33 → 3.30 (2.85 in the perfect crystal)"], "columns": "atom | place at x = 0, in Å from the defect's middle | move to x = 1, in Å | moments at x = 0 and 1, in μB | Bader charges likewise", "nearest_atoms": ["O1 | -0.02 -0.01 2.11 | 0.03 0.01 0.00 | 0.00 0.02 | -1.22 -1.26", "O2 | 1.81 1.05 -0.47 | -0.05 -0.04 0.09 | 0.00 0.82 | -1.20 -0.77", "O3 | -1.85 1.13 -0.41 | -0.01 -0.02 0.05 | 0.00 0.00 | -1.16 -1.31", "O4 | 0.06 -2.17 -0.41 | -0.01 0.01 0.04 | 0.00 0.00 | -1.16 -1.31", "O5 | 0.02 0.01 -2.44 | 0.03 0.02 -0.19 | 0.00 0.00 | -1.19 -1.33", "Ga1 | 1.64 0.95 -2.37 | -0.02 -0.02 -0.17 | 0.00 0.01 | 2.00 1.99", "Zn1 | -1.68 0.96 -2.41 | 0.02 -0.03 0.05 | 0.00 0.00 | 1.42 1.37", "Zn2 | -0.01 -1.94 -2.41 | -0.01 0.03 0.04 | 0.00 0.00 | 1.42 1.37", "Zn3 | 3.26 -0.02 0.09 | 0.07 -0.05 0.03 | 0.00 0.02 | 1.36 1.36", "Zn4 | 1.62 2.84 0.10 | -0.01 0.07 0.03 | 0.00 0.02 | 1.35 1.36", "O6 | 1.56 2.89 -2.34 | 0.03 -0.07 0.11 | 0.00 0.04 | -1.34 -1.33", "O7 | 1.70 0.98 -4.38 | 0.06 0.03 -0.07 | 0.00 0.00 | -1.32 -1.34", "O8 | -1.74 0.94 -4.42 | -0.04 0.01 -0.05 | 0.00 0.00 | -1.25 -1.30", "O9 | -0.06 -1.98 -4.42 | -0.01 -0.04 -0.06 | 0.00 0.00 | -1.25 -1.30"]}, "curves_in_HSE06": {"columns": "x | Q in u½Å | the cell's energy in eV above its own minimum, of v_Ga(-1) | of v_Ga(-2). Brackets mark a point that the curve leaves out, as one charge's electrons are changing their state there or before it, and a dash one that wasn't obtained.", "points": ["-1.41 | -4.51 | 2.641 | (3.712)", "-1.11 | -3.55 | 1.437 | (2.355)", "-0.81 | -2.59 | 0.659 | (1.422)", "-0.49 | -1.56 | 0.202 | (0.810)", "0.00 | 0.00 | 0.000 | (0.479)", "0.25 | 0.80 | 0.038 | (0.428)", "0.50 | 1.60 | 0.139 | 0.216", "0.75 | 2.39 | 0.284 | 0.055", "1.00 | 3.19 | 0.452 | 0.000", "1.40 | 4.46 | 0.776 | 0.143", "1.81 | 5.79 | (1.247) | 0.603", "2.24 | 7.14 | (1.940) | 1.407", "2.67 | 8.53 | – | 2.614"]}, "host_crystal": {"primitive_cell_Å": ["6.6346 0.0248 0.0275", "-1.6479 2.8543 0.0000", "1.6985 0.9806 8.6074"], "supercell_matrix": [[-2, -3, 1], [0, 3, -1], [-1, -3, -1]], "nearest_image_Å": 13.2, "means_over_directions_in_r²SCAN": {"optical_permittivity": 4.05, "static_permittivity": 11.9, "mean_longitudinal_optical_phonon_meV": 70}, "masses_of_one_band_and_valley_in_HSE06": {"electron": {"density_of_states": 0.25, "harmonic_mean": 0.25}, "hole": {"density_of_states": 2.1, "harmonic_mean": 1.7}}}, "notes_on_the_results": {"notes_with_values_in_HSE06_unless_they_name_another_method": ["This v_Ga(-1) lies 1.33 eV above the lowest that was found at that charge, and so is metastable. The level between the two charges' lowest states is at 1.48 eV from the valence band's edge.", "v_Ga(-1) is never the lowest charge (a negative U), by at least 0.21 eV: 0 and -3 are equal at 1.66 eV from the valence band's edge.", "The search for starts, in HSE06 or r²SCAN, met a state a little under its own lowest v_Ga(-1), at this charge or another, in which the host had rearranged further or another defect had formed. That state wasn't taken as a start.", "At its own structure v_Ga(-1) has a lower electronic state than the one whose values are given: by 0.60 eV in HSE06 (net spin 2 μB), 0.86 eV in DD-r²SCAN (net spin 2 μB), 1.03 eV in HISS (net spin 2 μB) and 0.21 eV in r²SCAN (net spin 2 μB).", "At the other charge's structure v_Ga(-1) has a lower electronic state than the one whose values are given: by 1.10 eV in HSE06 (net spin 2 μB), 1.53 eV in DD-r²SCAN (net spin 2 μB), 1.78 eV in HISS (net spin 2 μB) and 0.19 eV in r²SCAN (net spin 2 μB).", "v_Ga(-2) is never the lowest charge (a negative U), by at least 0.03 eV: 0 and -3 are equal at 1.66 eV from the valence band's edge.", "The search for starts, in HSE06 or r²SCAN, met a state a little under its own lowest v_Ga(-2), at this charge or another, in which the host had rearranged further or another defect had formed. That state wasn't taken as a start.", "In HSE06, DD-r²SCAN and HISS the level stops moving along the line before it reaches the conduction band. An excited state, which an extended curve may follow, or other motions could still take it there, so this doesn't show that electrons are captured slowly.", "In HSE06 and HISS the curves leave out one or more points at or between the minima, from where the energy or slope breaks from their trend, so barriers beyond that are less sure.", "In DD-r²SCAN the carrier changes its orbital on the defect between the minima. The curves keep to one orbital, so barriers beyond that change are less sure.", "In HISS the level lies outside the gap, so one of the two charges would give up its carrier to a band.", "In r²SCAN v_Ga(-1) has a partly filled level, so its values are less sure.", "In r²SCAN v_Ga(-2) has a partly filled level, so its values are less sure."]}, "run_times": ["HSE06 relaxation and search for lower electronic states in our DFT code, 3 runs (167 atoms): 24 to 31 s each on one H100.", "HSE06 relaxation and search for lower electronic states in our DFT code (167 atoms): 67 s on one H200.", "HSE06 in our DFT code: both charges' relaxations, the points of both curves, and the searches for lower electronic states (167 atoms): 354 s on one H200.", "HSE06 relaxation of the perfect supercell, and band edges in the primitive cell, in our DFT code (168 atoms): 20 s on one H200.", "HSE06 electron–phonon couplings with the band edges in our DFT code (167 atoms): 76 s on one H200.", "DD-r²SCAN in our DFT code: both charges' relaxations, the points of both curves, and the searches for lower electronic states (167 atoms): 491 s on one H200.", "DD-r²SCAN relaxation of the perfect supercell, and band edges in the primitive cell, in our DFT code (168 atoms): 27 s on one H200.", "HISS in our DFT code: both charges' relaxations, the points of both curves, and the searches for lower electronic states (167 atoms): 499 s on one H200.", "HISS relaxation of the perfect supercell, and band edges in the primitive cell, in our DFT code (168 atoms): 41 s on one H200.", "r²SCAN in our DFT code: both charges' relaxations, the points of both curves, and the searches for lower electronic states (167 atoms): 1,285 s on 32 vCPUs (AMD EPYC).", "r²SCAN relaxation of the perfect supercell, and band edges in the primitive cell, in our DFT code (168 atoms): 18 s on 32 vCPUs (AMD EPYC)."]}